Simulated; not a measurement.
{"formula": "Ba4Ru3O10", "space_group": "Cmce", "property": "the elastic constants, and the bulk, shear and Young's moduli", "method": {"name": "small strains, starting from the crystal as relaxed in vdW-DF2", "program": "VASP 6.6.1", "run_in": "vdW-DF2", "as_run": ["VASP strained the relaxed crystal, in vdW-DF2."], "in_general": "The cell is strained slightly along each independent direction, its atoms are relaxed, and the elastic constants are read from the stresses, in the ground state's own method and magnetic order. The moduli are Hill's means for a dense polycrystal at 0 K. They say how a perfect crystal gives at first, and nothing of when it yields or breaks. Our DFT code, VASP or ABINIT gives the forces and stresses, and our own scripts fit the constants to them. Outside our DFT code they also relax the atoms, and they correct VASP's stress for its cutoff."}, "notes": ["VASP strained the relaxed crystal, in vdW-DF2."], "structure": {"cell": {"a": 5.943, "b": 13.584, "c": 13.496}, "sites": [["Ba", "8f", 0, 0.0364, 0.3606], ["Ba", "8f", 0, 0.2389, 0.1113], ["Ru", "4a", 0, 0, 0], ["Ru", "8f", 0, 0.1245, 0.8497], ["O", "8e", 0.25, 0.379, 0.25], ["O", "8f", 0, 0.0357, 0.1524], ["O", "8f", 0, 0.2303, 0.3505], ["O", "16g", 0.2293, 0.1111, 0.9638]], "relaxed_in": "vdW-DF2", "starting_structure": "a calculated one from the Materials Project"}, "values": {"bulk_modulus_in_GPa": 92, "shear_modulus_in_GPa": 39, "Young's_modulus_in_GPa": 102}, "notes_on_the_results": {"notes": ["Elastic constants in GPa (atoms relaxed under strains of about 1%, x along a and y in the plane of a and b): C₁₁ = 154, C₁₂ = 65.7, C₁₃ = 56.4, C₂₂ = 165, C₂₃ = 69.1, C₃₃ = 131, C₄₄ = 45.6, C₅₅ = 33.9, C₆₆ = 30.9.", "A polycrystal, by Hill's mean: bulk modulus 91.9 GPa, shear modulus 38.8 GPa, Young's modulus 102 GPa, Poisson's ratio 0.32."]}, "run_times": {"this_calculation": ["The learned potential PET-OMat, finite-difference Hessian to precondition DFT's relaxation, 7 runs (34 atoms): 17 to 20 s each on 4 vCPUs (AMD EPYC), summing to 2.2 min.", "VASP, vdW-DF2 relaxation in a fixed cell for the elastic constants, 7 runs (34 atoms, 500 k-points, spin-polarised): from 2.5 h (3 steps) to 12 h (6 steps) on 32 vCPUs, summing to 46 h.", "VASP, vdW-DF2 single point for the elastic constants (34 atoms, 500 k-points, spin-polarised): 90 min on 32 vCPUs (AMD EPYC).", "Together these used 1513 vCPU-hours."]}}